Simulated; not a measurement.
{"formula": "CuFe3(PO4)4", "space_group": "Pm", "property": "electric field gradients and quadrupole couplings", "method": {"name": "r²SCAN+U (U = 3 eV on Cu and 2.5 eV on Fe)", "program": "dft", "known_error": "In our tests on 74 crystals, none a known magnet or with a U, 83 quadrupole couplings lay typically 10% from the measured ones, but small ones can be far off, and in four salts with nearly degenerate d orbitals Fe's Mössbauer splittings were mostly 1.6 to 3 times too large."}, "notes": ["The gradients are for atoms at rest. Vzz is the tensor's principal value of largest size. A coupling is the size of eQVzz/h, for the isotope's tabulated quadrupole moment Q (Stone, IAEA, INDC(NDS)-0833, 2021). A site's number counts its element's sites in the structure's order.", "The gradients are those of the magnetic state, whose order, uneven filling of the orbitals or slight distortion can give a site a gradient or an asymmetry that the structure's symmetry forbids. Where it makes a site's atoms differ, the largest is given. An NQR line leaves out the hyperfine field of that order, which would split it.", "The remaining notes are on the crystal's structure and ground state.", "In our tests on ten oxides and oxychlorides of divalent Cu, the gap in r²SCAN with a U missed measured ones by 0.4 eV on average, and was from 1.0 too narrow to 0.4 too wide.", "r²SCAN+U can choose the wrong magnetic order, or give one to a crystal that really has none.", "Where Cu is beyond divalent, the gap and the moments can be false: r²SCAN with a U gave both to LaCuO₃, whose films are paramagnetic metals (Wang et al., arXiv:2504.07369, 2025)."], "caution": "Some of these results are doubtful; see the notes after them.", "structure": {"cell": {"a": 4.774, "b": 5.787, "c": 9.791, "beta": 90.43}, "sites": [["Cu", "1a", 0.0103, 0, 0.0004], ["Fe", "1a", 0.4129, 0, 0.4967], ["Fe", "1b", 0.506, 0.5, 0.953], ["Fe", "1b", 0.9097, 0.5, 0.4491], ["P", "1a", 0.551, 0, 0.8204], ["P", "1a", 0.8571, 0, 0.3131], ["P", "1b", 0.0646, 0.5, 0.1316], ["P", "1b", 0.3607, 0.5, 0.6307], ["O", "1a", 0.1696, 0, 0.3397], ["O", "1a", 0.237, 0, 0.8404], ["O", "1a", 0.6164, 0, 0.6691], ["O", "1a", 0.7878, 0, 0.1624], ["O", "1b", 0.1265, 0.5, 0.2835], ["O", "1b", 0.3007, 0.5, 0.7828], ["O", "1b", 0.6729, 0.5, 0.6066], ["O", "1b", 0.7514, 0.5, 0.1077], ["O", "2c", 0.2151, 0.2951, 0.0576], ["O", "2c", 0.2115, 0.2943, 0.5561], ["O", "2c", 0.7021, 0.2055, 0.8954], ["O", "2c", 0.7106, 0.2055, 0.3902]], "relaxed_in": "r²SCAN+U (U = 3 eV on Cu and 2.5 eV on Fe)", "starting_structure": "a calculated one from the Materials Project"}, "values": {"sites": {"Cu": {"Vzz_1e21_V_per_m2": 4.25, "asymmetry": 0.57, "Vzz_axis": "towards a neighbouring O", "isotope": "63Cu", "quadrupole_coupling_size_MHz": 22.6, "highest_NQR_line_MHz": 11.9}, "Fe1": {"Vzz_1e21_V_per_m2": -7.08, "asymmetry": 0.69}, "Fe2": {"Vzz_1e21_V_per_m2": -6.43, "asymmetry": 0.73}, "Fe3": {"Vzz_1e21_V_per_m2": -7.07, "asymmetry": 0.81}, "P1": {"Vzz_1e21_V_per_m2": 2.2, "asymmetry": 0.79}, "P2": {"Vzz_1e21_V_per_m2": -2.66, "asymmetry": 0.89}, "P3": {"Vzz_1e21_V_per_m2": 2.02, "asymmetry": 0.72}, "P4": {"Vzz_1e21_V_per_m2": 1.91, "asymmetry": 0.68}, "O1": {"Vzz_1e21_V_per_m2": 9.33, "asymmetry": 0.24, "isotope": "17O", "quadrupole_coupling_size_MHz": 5.77, "highest_NQR_line_MHz": 1.71}, "O2": {"Vzz_1e21_V_per_m2": 9.72, "asymmetry": 0.27, "isotope": "17O", "quadrupole_coupling_size_MHz": 6.01, "highest_NQR_line_MHz": 1.78}, "O3": {"Vzz_1e21_V_per_m2": 9.57, "asymmetry": 0.14, "isotope": "17O", "quadrupole_coupling_size_MHz": 5.92, "highest_NQR_line_MHz": 1.77}, "O4": {"Vzz_1e21_V_per_m2": 10.5, "asymmetry": 0.35, "isotope": "17O", "quadrupole_coupling_size_MHz": 6.5, "highest_NQR_line_MHz": 1.91}, "O5": {"Vzz_1e21_V_per_m2": 9.19, "asymmetry": 0.29, "isotope": "17O", "quadrupole_coupling_size_MHz": 5.69, "highest_NQR_line_MHz": 1.68}, "O6": {"Vzz_1e21_V_per_m2": 9.64, "asymmetry": 0.27, "isotope": "17O", "quadrupole_coupling_size_MHz": 5.97, "highest_NQR_line_MHz": 1.77}, "O7": {"Vzz_1e21_V_per_m2": 9.23, "asymmetry": 0.26, "isotope": "17O", "quadrupole_coupling_size_MHz": 5.72, "highest_NQR_line_MHz": 1.69}, "O8": {"Vzz_1e21_V_per_m2": 9.12, "asymmetry": 0.37, "isotope": "17O", "quadrupole_coupling_size_MHz": 5.64, "highest_NQR_line_MHz": 1.65}, "O9": {"Vzz_1e21_V_per_m2": -9.91, "asymmetry": 0.49, "isotope": "17O", "quadrupole_coupling_size_MHz": 6.14, "highest_NQR_line_MHz": 1.76}, "O10": {"Vzz_1e21_V_per_m2": -7.94, "asymmetry": 0.9, "isotope": "17O", "quadrupole_coupling_size_MHz": 4.91, "highest_NQR_line_MHz": 1.32}, "O11": {"Vzz_1e21_V_per_m2": -10.7, "asymmetry": 0.17, "isotope": "17O", "quadrupole_coupling_size_MHz": 6.63, "highest_NQR_line_MHz": 1.98}, "O12": {"Vzz_1e21_V_per_m2": -8.1, "asymmetry": 0.88, "isotope": "17O", "quadrupole_coupling_size_MHz": 5.01, "highest_NQR_line_MHz": 1.35}}}, "ground_state": {"method": "r²SCAN+U", "program": "dft", "energy_above_hull_meV_per_atom": 47, "magnetic_order": "ferrimagnetic"}, "notes_on_the_results": {"notes": ["By Löwdin's projections, Cu's d orbitals hold 9.05 electrons, and dxy + dx²−y² − (dxz + dyz)/2 − dz² is +0.28, with z along the axis of Vzz. These counts move charge from anions to cations, so they compare only between sites with like neighbours, and to about 0.03 electron. A positive imbalance makes Vzz more positive, but uneven p orbitals, which aren't counted, often outweigh it.", "Where the asymmetry is near 1, Vzz's sign and axis say little.", "The remaining notes are on the crystal's structure and ground state.", "The electrons with a U may settle in several states, and this is the lowest that a search found in this cell."]}, "run_times": {"this_property": ["r²SCAN+U single point with electric field gradients (24 atoms, 168 k-points, spin-polarised): 73 s on 16 vCPUs (AMD EPYC).", "r²SCAN+U single point (24 atoms, 168 k-points, spin-polarised): 80 s on 16 vCPUs (AMD EPYC).", "Together these used 41 vCPU-minutes."]}}